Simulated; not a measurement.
{"formula": "Cs2OsBrCl5", "space_group": "I4mm", "property": "Mössbauer parameters", "of": {"nucleus": "189Os"}, "method": {"name": "r²SCAN+rVV10", "program": "dft", "known_error": "These runs use the DFT code's usual PAW data, as the ground state did."}, "notes": ["The parameters are for atoms at rest. Velocities are for the γ ray of 36.2 keV. The coupling is eQVzz, for the ground level's tabulated quadrupole moment Q of +860 mb (Stone, IAEA, INDC(NDS)-0833, 2021).", "The hyperfine field rests on the calculated magnetic order, leaves out its orbital and dipolar parts, which can be as large, and isn't given as a value. It has hardly been tested at this nucleus, and may be several times off.", "The isomer shift is against a source of ¹⁸⁹Ir, from the density at the nucleus by a straight line that is fitted to the measured shifts of 5 sites. So few sites, none of them in an alloy, make the known error itself unsure, and three of them are complex ions, which we calculated in salts of our own choice. We haven't compared this nucleus's calculated couplings with measured ones.", "Spin–orbit coupling is left out, which can move the gradients at and beside Os. In our tests it moved some heavy elements' by next to nothing, and Bi's in Bi₂Se₃ by over half.", "The gradients are those of the magnetic state, whose order, uneven filling of the orbitals or slight distortion can give a site a gradient or an asymmetry that the structure's symmetry forbids.", "The gradient at Os depends on how its open d shell is filled, which spin–orbit coupling, left out here, can change. In our tests on four salts of Fe with nearly degenerate d orbitals, the splittings were mostly 1.6 to 3 times too large.", "The remaining notes are on the crystal's structure and ground state.", "Without a U, the gap in r²SCAN+rVV10 of a compound with moments on an open d shell can be several times too narrow.", "The magnetic orders were compared without spin–orbit coupling, which is strong on Os, and can change which is lowest.", "r²SCAN+rVV10 can choose the wrong magnetic order, or give one to a crystal that really has none."], "caution": "The crystal's structure or ground state is in some doubt; see the notes after the results.", "structure": {"cell": {"a": 7.235, "c": 10.18}, "sites": [["Cs", "4b", 0, 0.5, 0], ["Os", "2a", 0, 0, 0.2498], ["Br", "2a", 0, 0, 0.004], ["Cl", "2a", 0, 0, 0.4822], ["Cl", "8c", 0.2288, 0.2288, 0.25]], "relaxed_in": "r²SCAN+rVV10", "starting_structure": "a calculated one from the Alexandria database"}, "values": {"sites": {"Os": {"isomer_shift_mm_per_s": 0.97, "quadrupole_coupling_mm_per_s": 26.7, "Vzz_1e21_V_per_m2": 37.5, "asymmetry": 0.1, "Vzz_axis": "at right angles to c", "contact_hyperfine_field_T": null}}}, "ground_state": {"method": "r²SCAN+rVV10", "program": "dft", "energy_above_hull_meV_per_atom": 2, "magnetic_order": "antiferromagnetic", "kind_of_order_is_decided_in_this_method": false}, "notes_on_the_results": {"notes": ["At Os the calculation gives a contact hyperfine field of size 52.2 T.", "The remaining notes are on the crystal's structure and ground state.", "The magnetic order is undecided, since the lowest states are too close to rank with confidence.", "By the formula's charges, its Os has four 5d electrons, and in an octahedron spin–orbit coupling usually leaves such an ion with no moment (J = 0). So the real crystal may well have no moments on Os, and no order of them. In our tests K₂OsBr₆ and Ba₂YIrO₆ kept their moments even with the coupling, though both are really non-magnetic (Warzanowski et al., doi:10.1103/PhysRevB.108.125120, 2023; and Hammerath et al., arXiv:1707.06027, 2017)."]}, "run_times": {"this_property": ["r²SCAN+rVV10 single point with electric field gradients (18 atoms, 108 k-points, spin-polarised): 2.1 min on 16 vCPUs (Intel Xeon)."]}}